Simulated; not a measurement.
{"formula": "Zr6Ni16Ge7", "space_group": "Fm-3m", "property": "Bader charges", "method": {"name": "r²SCAN, with Bader's analysis of the density", "program": "our DFT code", "known_error": "In our tests on over 100 crystals, our DFT code's and VASP's mean charges of an element differed by 0.01 e in the median, and by about 0.3 e at most, in perchlorates, where our DFT code's match a calculation with all the electrons."}, "notes": ["Sites are numbered by element in the order of the structure's list, and are given only where an element's atoms differ by 0.05 e or more.", "A Bader charge is not an oxidation state: in a salt it's usually smaller, and in an alloy it also counts how the atoms share the space.", "Our own script averages the atoms' charges, and gives any maximum of the density on a bond between two like atoms of a non-metal or metalloid to those atoms.", "Electrons between the atoms, as in an electride, count as an atom's unless the density has a maximum there."], "values": {"mean_charges_e": {"Zr": 1.51, "Ni": -0.46, "Ge": -0.25}, "charges_of_unlike_sites_e": {"Ni1": -0.34, "Ni2": -0.58, "Ge1": -0.04, "Ge2": -0.28}, "mean_basin_volumes_Å3": {"Zr": 14.5, "Ni": 12.6, "Ge": 14.1}}, "structure": {"cell": {"a": 11.568}, "sites": [["Zr", "24e", 0.2923, 0, 0], ["Ni", "32f", 0.1187, 0.1187, 0.1187], ["Ni", "32f", 0.3306, 0.3306, 0.3306], ["Ge", "4a", 0, 0, 0], ["Ge", "24d", 0, 0.25, 0.25]], "relaxed_in": "r²SCAN", "starting_structure": "a calculated one from the Materials Project"}, "ground_state": {"method": "r²SCAN", "program": "our DFT code", "energy_above_hull_meV_per_atom": 0, "magnetic_order": "none"}, "run_times": {"this_property": ["Our DFT code, r²SCAN single point with Bader charges (29 atoms, 6×6×6 k-mesh): 93 s on 4 vCPUs (AMD EPYC)."]}}